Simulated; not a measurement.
{"formula": "BeGeP2", "space_group": "I-42d", "property": "spin–orbit splittings at the band edges", "method": {"name": "r²SCAN with spin–orbit coupling", "program": "dft", "known_error": "In our tests on 11 semiconductors with no atom heavier than tellurium, r²SCAN's split-off energies were typically 5% under the measured ones (in Carrier and Wei, arXiv:cond-mat/0403409), while its gaps are usually too narrow, and its spin splittings have had only one test against measurement (Sakano et al., arXiv:1205.3005)."}, "notes": ["The bands, and so the gap, were made self-consistent with spin–orbit coupling, with no atom moved.", "Coordinates of k are in the reciprocal axes of the conventional cell.", "The remaining notes are on the crystal's structure and ground state.", "The gap in r²SCAN is typically 20 to 30% too narrow, by our tests."], "values": {"r²SCAN_gap_without_the_coupling_eV": 1.14, "r²SCAN_gap_with_the_coupling_eV": 1.11, "valence_top_at": "Γ", "conduction_bottom_at": "near k = (0, 0, 0.9)", "valence_split_off_energy_eV": 0.079, "valence_spin_splitting_meV": 0, "valence_spin_splitting_coefficient_α_eV_Å": "under 0.05", "conduction_spin_splitting_meV": 0}, "structure": {"cell": {"a": 5.185, "c": 10.398}, "sites": [["Be", "4a", 0, 0, 0], ["Ge", "4b", 0, 0, 0.5], ["P", "8d", 0.2245, 0.25, 0.125]], "relaxed_in": "r²SCAN", "starting_structure": "a calculated one from the Materials Project"}, "ground_state": {"method": "r²SCAN", "program": "dft", "energy_above_hull_meV_per_atom": 0, "magnetic_order": "none"}, "notes_on_the_results": {"notes": ["Without the coupling, the valence edge at Γ has three levels within 38 meV. With it, the second pair of levels there lies 22 meV lower than the first, and the third 96 meV lower. That fits one threefold level which the crystal field has split, with a split-off energy of 79 meV, though the levels' orbitals weren't examined.", "Without the coupling, the conduction edge isn't a threefold level that lies clear of the other bands, so it gets no split-off energy.", "Spins at the valence edge: the band's two branches lie within 1 meV of each other. Near Γ they have no splitting that is linear in k, or one with a coefficient under 0.05 eV Å.", "Spins at the conduction edge: the band's two branches lie within 1 meV of each other. The edge lies 0.063 Å⁻¹ from the zone-boundary point k = (0, 0, 1), where time reversal makes them meet, and 37 meV lower than the band there. That is more than the splitting, so the edge has been moved by something else, and no Rashba coefficient describes it."]}, "run_times": {"this_property": ["r²SCAN+SOC single point with band energies (8 atoms, 75 k-points, with a search for the band edges): 17 s on 16 vCPUs (AMD EPYC)."]}}